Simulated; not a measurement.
{"molecule": "BMe(AsH3)", "what": "The cross section and rate for the ionisation of (arsine)(methyl)boron by electrons, with its polarisability, in the gas", "formula": "CH6AsB", "ligands": {"Me": "methyl", "AsH3": "arsine"}, "about": "Each species is calculated as one molecule in vacuum, in its lowest form found. Molecules are chosen to fill series, and some have never been made.", "series": ["The ions of MMe(AsH3), in the gas", "The ions of B(AsH3)X, in the gas", "The ions of BMeL (L neutral), in the gas", "The ions of BMeₙ(AsH3), in the gas"], "method": {"structure": "The lowest form found of the neutral, a singlet, from starts that the learned potential OrbMol-v2 proposed. It was relaxed in ωB97X-D3(BJ), in PySCF.", "cross_section": "The binary-encounter-Bethe (BEB) model of Kim and Rudd (Phys. Rev. A 50, 3954), a formula with no fitted constant, on the binding and kinetic energies of Hartree–Fock orbitals from PySCF 2.15.1. Those are in def2-TZVP. The level with the largest share (98%) of the orbital that ωB97X-D3(BJ)'s ion lacks is moved to ωB97M-V's vertical ionisation energy, as is any that lies above that, and the others keep Hartree–Fock's energies, which are often too deep. The rates depend strongly on those levels, so they're rougher than the peak. It's the total over all the ions that a collision gives, but leaves out excitation followed by autoionisation. Orbitals of like energies are listed together. Atoms beyond Ne have that basis uncontracted, and SBKJC core potentials, after Huo and Kim (Chem. Phys. Lett. 319, 576). Ionisation from those cores is left out.", "on_G₀W₀'s_levels": "The same sum, on ωB97X-D3(BJ)'s orbitals in that basis, with their binding energies from PySCF's G₀W₀ (density-fitted, by analytic continuation), and with no level moved. Each estimates a band of the photoelectron spectrum, without spin–orbit coupling, though beyond about 20 eV a real band often breaks up into satellites. Levels that DFT puts deeper than 40 eV only keep DFT's energies, and are marked so. A level's make-up is Löwdin's, in the free atoms' orbitals.", "dipole_and_polarisability": "ωB97M-V without its VV10 term, in PySCF, with all electrons in x2c-TZVPPall and diffuse functions. The polarisability is the electronic part alone, from the dipole in small static fields."}, "checks_against_measurements": ["On 13 measured peak cross sections of main-group molecules (etchants, CO2 and halides of Si, Ga, Ge and Sn), BEB on Hartree–Fock's levels is off by a mean of 1.54 Å² (20.6%), and it misses the limits that were set beforehand (20% in values, 50% in their differences, and 85% of those with the right sign). Its mean signed error is -9.8%, and its largest is 3.71 Å². Its differences between related molecules are 38% off, and 10 of the 11 that are clearly not zero have the right sign. On those 13, BEB on G₀W₀'s levels is off by 22.7%, and misses the limits too. On 7 more (alcohols, oxides of nitrogen and C2H2), which are too few to judge, the two are off by 12.5% and 20.6%, or 16.1% and 19.5% with a rough value for SiMe4.", "The rates, and the cross sections away from the peak, aren't checked.", "On 240 measured photoelectron bands up to 20 eV, of 50 small closed-shell molecules with no metal (matched in order), G₀W₀ is off by a mean of 0.24 eV (1.6%) and at most 1.0 eV, which passes the limit of 3% that was set beforehand. On 58 measured first bands of closed shells, many with heavy atoms, G₀W₀ is off by a mean of 0.15 eV (1.3%) and at most 0.5 eV, which passes the limit of 3% that was set beforehand. Radicals' aren't checked.", "On 16 measured polarisabilities (of hydrides, halides, three metallocenes and OsO4), ωB97M-V is off by a mean of 0.31 Å³ (3.6%), which passes the limit of 6% that was set beforehand, as do its trends. It had no case like this one, so this counts as unchecked."], "doubts": ["Some of these results are doubtful; see the notes after them."], "vertical_ionisation_energy_eV": {"ωB97M-V": 7.85, "PBE0-D3(BJ)": 7.56, "r²SCAN-D4": 7.41, "B2GP-PLYP-D3(BJ)": 7.67, "CCSD(T)": 7.91}, "Hartree–Fock_orbitals_[binding_eV,kinetic_eV,electrons]": [[8.2, 22.5, 2, "moved to the ionisation energy"], [10.9, 16.6, 2], [13.6, 15.0, 4], [15.6, 25.0, 4], [16.1, 30.5, 2], [22.9, 9.8, 2], [26.5, 33.7, 2], [208.0, 297.1, 2], [305.1, 435.8, 2]], "BEB_cross_section_Å²": {"8 eV": 0.0423, "10 eV": 0.638, "12 eV": 1.35, "15 eV": 2.66, "20 eV": 5.27, "30 eV": 8.56, "50 eV": 10.7, "70 eV": 10.8, "100 eV": 10.1, "200 eV": 7.49, "500 eV": 4.19, "1000 eV": 2.49}, "its_peak": {"eV": 60, "Å²": 10.9}, "BEB_rate_coefficient_for_Maxwellian_electrons_m³_per_s": {"kT = 2 eV": {"value": 7.3e-16, "with_the_methods'_highest_and_lowest_ionisation_energies": [7.1e-16, 9.6e-16]}, "kT = 3 eV": {"value": 4.2e-15, "with_the_methods'_highest_and_lowest_ionisation_energies": [4.1e-15, 5e-15]}, "kT = 5 eV": {"value": 2.1e-14, "with_the_methods'_highest_and_lowest_ionisation_energies": [2.1e-14, 2.3e-14]}, "kT = 10 eV": {"value": 9.1e-14, "with_the_methods'_highest_and_lowest_ionisation_energies": [9e-14, 9.7e-14]}}, "on_G₀W₀'s_levels": {"G₀W₀_levels_[binding_eV,kinetic_eV,electrons,make-up]": [[8.0, 24.0, 2, "37% B 2p, 35% B 2s"], [10.5, 16.8, 2, "57% As 4p"], [13.0, 15.2, 4, "50% H 1s, 44% As 4p"], [14.9, 25.5, 4, "58% C 2p, 34% H 1s"], [15.0, 30.5, 2, "52% C 2p, 29% B 2s"], [20.5, 10.0, 2, "61% As 4s, 34% H 1s"], [23.4, 34.3, 2, "50% C 2s, 33% H 1s"], [187.7, 296.5, 2, "100% B 1s", "DFT's"], [279.2, 435.4, 2, "99% C 1s", "DFT's"]], "BEB_cross_section_Å²": {"10 eV": 0.543, "12 eV": 1.29, "15 eV": 2.74, "20 eV": 5.6, "30 eV": 9.16, "50 eV": 11.4, "70 eV": 11.4, "100 eV": 10.6, "200 eV": 7.88, "500 eV": 4.4, "1000 eV": 2.61}, "its_peak": {"eV": 60, "Å²": 11.5}, "BEB_rate_coefficient_for_Maxwellian_electrons_m³_per_s": {"kT = 2 eV": 6.9e-16, "kT = 3 eV": 4.2e-15, "kT = 5 eV": 2.2e-14, "kT = 10 eV": 9.7e-14}, "agreement": "Its first level, at 8.01 eV, is 2% above ωB97M-V's vertical ionisation energy. Its peak is 6% above that on Hartree–Fock's levels, and its rate at kT = 3 eV is within 1% of theirs."}, "in_ωB97M-V": {"dipole_moment_D": 2.14, "mean_polarisability_Å³": 11.8}, "atoms_in_ωB97X-D3(BJ)_Å": "B 0.000 0.000 0.000; C 0.281 -1.418 0.555; H 0.285 -2.156 -0.255; H -0.498 -1.686 1.278; H 1.258 -1.452 1.053; As 1.930 0.628 -1.797; H 2.180 1.995 -1.213; H 3.138 0.672 -2.734; H 0.950 1.105 -2.839", "notes_on_the_results": {"doubts": ["The methods disagree on the spin of BMe(AsH3): the triplet is lower in PBE0-D3(BJ) and r²SCAN-D4, by up to 0.18 eV. The relaxed BMe(AsH3) is taken as the singlet in every method."]}, "run_times": ["ωB97X-D3(BJ) relaxations of a neutral species, with its vibrations, and its single points in four functionals and with spin–orbit coupling, and its ions at that structure, its Hartree–Fock orbitals and its dipole in small fields, in PySCF (9 atoms): 510 s on 4 vCPUs (AMD EPYC).", "ωB97X-D3(BJ) single points of a neutral and its cation, with the neutral's Hartree–Fock orbitals and G0W0 levels, in PySCF (9 atoms): 31 s on 4 vCPUs (AMD EPYC)."]}